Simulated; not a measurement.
{"formula": "CaMg14Cu", "space_group": "Amm2", "property": "electric field gradients and quadrupole couplings", "method": {"name": "r²SCAN", "program": "dft", "known_error": "In our tests on 74 crystals, 83 quadrupole couplings of various elements lay typically 10% from the measured ones, and within 25% four times in five, though small ones can be far off."}, "caution": "Some of these results are doubtful; see the notes after them.", "values": {"sites": null}, "structure": {"cell": {"a": 10.227, "b": 6.245, "c": 11.355}, "sites": [["Ca", "2a", 0, 0, 0], ["Mg", "2b", 0.5, 0, 0.0171], ["Mg", "2b", 0.5, 0, 0.5137], ["Mg", "4c", 0.2223, 0, 0.3651], ["Mg", "4c", 0.2619, 0, 0.849], ["Mg", "4d", 0, 0.2396, 0.7482], ["Mg", "4e", 0.5, 0.2442, 0.2658], ["Mg", "8f", 0.2511, 0.2463, 0.6042], ["Cu", "2a", 0, 0, 0.5356]], "relaxed_in": "r²SCAN", "starting_structure": "a calculated one from the Alexandria database"}, "ground_state": {"method": "r²SCAN", "program": "dft", "energy_above_hull_meV_per_atom": 75, "magnetic_order": "none"}, "notes_on_the_results": {"notes": ["The gradients are for atoms at rest. Vzz is the tensor's principal value of largest size, in 10²¹ V/m², and η its asymmetry. C_Q is the size of eQVzz/h, for ⁶³Cu, which has spin 3/2 and Q = −220 mb (Stone, IAEA, INDC(NDS)-0833, 2021). A site's number counts its element's sites in the structure's order. None is given as a value, since a gradient at Cu didn't settle.", "The gradient at Cu didn't settle, since its Vzz of about −0.13 changes by 0.07 on a coarser mesh of k-points.", "Vzz at other sites: Ca +1.07, Mg1 +0.25, Mg2 +0.32, Mg3 +0.15, Mg4 +0.15, Mg5 −0.31, Mg6 −0.23 (with η = 0.84, so of unsure sign), Mg7 +0.22 (with η = 0.84, so of unsure sign).", "At another element's site that isn't called unsure, a coarser mesh of k-points may change the gradient by up to a quarter, or by 0.04 × 10²¹ V/m² where it is small.", "The remaining notes are on the crystal's structure and ground state.", "Learned potentials relaxed some other structures of this formula and put them higher, and DFT didn't calculate them, so one may still be lower."]}, "run_times": {"this_property": ["r²SCAN single point with electric field gradients, 2 runs (16 atoms): 24 s (288 k-points) and 49 s (600 k-points) on 16 vCPUs."]}}